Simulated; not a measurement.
{"formula": "C8H7CuIN3", "space_group": "P-1", "property": "spin–orbit splittings at the band edges", "method": {"name": "r²SCAN with spin–orbit coupling", "program": "dft", "known_error": "In our tests on 11 semiconductors with no atom heavier than tellurium, r²SCAN's split-off energies were typically 5% under the measured ones (in Carrier and Wei, arXiv:cond-mat/0403409), while its gaps are usually too narrow, and its spin splittings have had only one test against measurement (Sakano et al., arXiv:1205.3005)."}, "notes": ["The bands, and so the gap, were made self-consistent with spin–orbit coupling, with no atom moved.", "The crystal has an inversion, which with time reversal keeps every level twofold, so no band's spins are split.", "Coordinates of k are in the reciprocal axes of the conventional cell.", "The remaining notes are on the crystal's structure and ground state.", "r²SCAN binds monovalent Cu in halides too weakly against divalent Cu and the metal, by 0.3 to 0.5 eV for each Cu atom in our tests against measurement. So it makes the real CuCl, CuBr and CuI unstable, and halides with less Cu too stable.", "r²SCAN+rVV10 puts Cu's and Ag's filled d levels too high, so such a compound's gap is typically 0.6 to 1.1 eV too narrow, and can close."], "structure": {"cell": {"a": 8.007, "b": 8.105, "c": 8.572, "alpha": 113.85, "beta": 101.05, "gamma": 109.36}, "sites": [["Cu", "2i", 0.2248, 0.093, 0.4584], ["C", "2i", 0.1562, 0.8051, 0.0871], ["C", "2i", 0.1582, 0.6425, 0.9478], ["C", "2i", 0.2518, 0.5418, -0.0075], ["C", "2i", 0.3325, 0.7742, 0.3102], ["C", "2i", 0.3382, 0.5292, 0.6096], ["C", "2i", 0.3454, 0.6122, 0.1785], ["C", "2i", 0.4522, 0.5205, 0.2385], ["C", "2i", 0.4708, 0.715, 0.7557], ["N", "2i", 0.239, 0.8694, 0.267], ["N", "2i", 0.3861, 0.3829, 0.6142], ["N", "2i", 0.3987, 0.3189, 0.1504], ["H", "2i", 0.0841, 0.887, 0.0568], ["H", "2i", 0.0873, 0.5963, 0.8058], ["H", "2i", 0.2101, 0.4904, 0.505], ["H", "2i", 0.2537, 0.4129, 0.885], ["H", "2i", 0.2902, 0.2118, 0.0257], ["H", "2i", 0.3957, 0.8259, 0.4553], ["H", "2i", 0.4802, 0.8637, 0.8011], ["I", "2i", 0.1288, 0.9371, 0.683]], "relaxed_in": "r²SCAN+rVV10", "starting_structure": "a measured one from the Crystallography Open Database"}, "values": {"r²SCAN_gap_without_the_coupling_eV": 1.54, "r²SCAN_gap_with_the_coupling_eV": 1.52, "valence_top_at": "zone-boundary point k = (0.5, −0.5, 0)", "conduction_bottom_at": "Γ", "valence_spin_splitting_meV": 0, "valence_spin_splitting_coefficient_α_eV_Å": 0, "conduction_spin_splitting_meV": 0, "conduction_spin_splitting_coefficient_α_eV_Å": 0}, "ground_state": {"method": "r²SCAN+rVV10", "program": "dft", "energy_above_hull_meV_per_atom": 193, "magnetic_order": "none"}, "notes_on_the_results": {"notes": ["Without the coupling, neither edge is a threefold level that lies clear of the other bands, so no split-off energy is given.", "The remaining notes are on the crystal's structure and ground state.", "Its volume ends 6% smaller than in the measured structure from which it began. The calculation leaves out thermal and zero-point expansion."]}, "run_times": {"this_property": ["r²SCAN single point, 2 runs (40 atoms): 8 s (3×3×3 k-mesh) and 21 s (96 k-points) on 16 vCPUs (AMD EPYC).", "r²SCAN single point with band energies, 3 runs (40 atoms, 3×3×3 k-mesh): from 10 s (bands at 30 k-points) to 21 s (bands at 120 k-points) on 16 vCPUs (AMD EPYC), summing to 43 s.", "r²SCAN+SOC single point with band energies (40 atoms, 3×3×3 k-mesh, with a search for the band edges over many further k-points): 30 s on 16 vCPUs (AMD EPYC).", "Together these used 27 vCPU-minutes."]}}